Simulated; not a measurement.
{"formula": "AgScSe2", "space_group": "P2_12_12_1", "property": "elastic stiffness", "method": {"name": "r²SCAN, from the stresses under strains of about 1% with the atoms relaxed, at 0 K", "program": "dft", "known_error": "In our tests of r²SCAN on semiconductors and insulators without moments, the bulk modulus was typically 6% from the measured one (167 crystals), and the shear modulus 4%, mostly too high (57)."}, "notes": ["The constants are the independent ones, in Voigt's notation, with x along a and y in the plane of a and b.", "The first three moduli are a polycrystal's, as Hill's means of Reuss's and Voigt's bounds, and they give the sound speeds and the Debye temperature. The hydrostatic bulk modulus is a single crystal's, in the limit of zero pressure. The minimum conductivity is Cahill's estimate of what vibrations alone would carry in the same solid fully disordered, at high temperature, and isn't the crystal's.", "An elastically stable crystal can still have unstable vibrations.", "The remaining notes are on the crystal's structure and ground state.", "A real form can lie above another if it is made at high pressure or temperature. DFT can also misrank two forms, as r²SCAN puts rutile above anatase, and hcp Co above bcc.", "r²SCAN puts Cu's and Ag's filled d levels too high, so such a compound's gap is typically 0.6 to 1.1 eV too narrow, and can close."], "caution": "The crystal's structure or ground state is in some doubt; see the notes after the results.", "structure": {"cell": {"a": 3.988, "b": 6.775, "c": 13.224}, "sites": [["Ag", "4a", 0.0245, 0.2133, 0.3811], ["Sc", "4a", 0.2254, 0.7196, 0.3698], ["Se", "4a", 0.224, 0.5765, 0.7252], ["Se", "4a", 0.2303, 0.9709, 0.531]], "relaxed_in": "r²SCAN", "starting_structure": "a calculated one from the Materials Project"}, "values": {"bulk_modulus_GPa": 64.3, "shear_modulus_GPa": 24.8, "young_modulus_GPa": 66.0, "poisson_ratio": 0.33, "elastically_stable": true, "elastic_constants_GPa": {"C11": 87.6, "C12": 43.0, "C13": 49.4, "C22": 92.2, "C23": 57.6, "C33": 105, "C44": 26.1, "C55": 30.6, "C66": 23.8}, "density_g_per_cm3": 5.78, "hydrostatic_bulk_modulus_GPa": 63.7, "bulk_modulus_bounds_GPa": [63.7, 65.0], "shear_modulus_bounds_GPa": [24.6, 25.1], "universal_anisotropy_index": 0.12, "bulk_over_shear_modulus": 2.59, "young_moduli_along_x_y_z_GPa": [60.2, 56.6, 61.3], "linear_compressibilities_along_x_y_z_per_TPa": [6.83, 5.65, 3.22], "longitudinal_sound_speed_km_per_s": 4.11, "transverse_sound_speed_km_per_s": 2.07, "mean_sound_speed_km_per_s": 2.32, "debye_temperature_K": 246, "minimum_lattice_thermal_conductivity_W_per_m_K": 0.58}, "measured": ["Measured: density 5.33 g/cm³ (orthorhombic, AgErSe2 type, X-ray density)."], "ground_state": {"method": "r²SCAN", "program": "dft", "energy_above_hull_meV_per_atom": 18, "magnetic_order": "none"}, "notes_on_the_results": {"notes": ["The remaining notes are on the crystal's structure and ground state.", "Another structure of this formula, one from the Materials Project in space group P-3m1, lies 18 meV per atom below the crystal."]}, "run_times": {"this_property": ["r²SCAN relaxation in a fixed cell for the elastic constants, 7 runs (16 atoms, 60 k-points): from 16 s (2 steps) to 37 s (5 steps) on 16 vCPUs (AMD EPYC), summing to 3.5 min."]}}